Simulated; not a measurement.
{"formula": "AuSe", "space_group": "C2/c", "property": "Bader charges", "method": {"name": "r²SCAN, with Bader's analysis of the density", "program": "our DFT code", "known_error": "In our tests on over 100 crystals, our DFT code's and VASP's mean charges of an element differed by 0.01 e in the median, and by about 0.3 e at most, in perchlorates, where our DFT code's match a calculation with all the electrons."}, "notes": ["A Bader charge is not an oxidation state: in a salt it's usually smaller, and in an alloy it also counts how the atoms share the space.", "Our own script averages the atoms' charges, and gives any maximum of the density on a bond between two like atoms of a non-metal or metalloid to those atoms.", "Electrons between the atoms, as in an electride, count as an atom's unless the density has a maximum there.", "The values leave out spin–orbit coupling."], "caution": "The crystal's structure or ground state is in some doubt; see the notes after the results.", "structure": {"cell": {"a": 6.171, "b": 4.764, "c": 6.597, "beta": 109.6}, "sites": [["Au", "4c", 0.25, 0.25, 0], ["Se", "4e", 0, 0.1017, 0.25]], "relaxed_in": "r²SCAN", "starting_structure": "a calculated one from the Alexandria database"}, "values": {"mean_charges_e": {"Au": 0.11, "Se": -0.11}, "mean_basin_volumes_Å3": {"Au": 23.3, "Se": 22.4}}, "ground_state": {"method": "r²SCAN", "program": "our DFT code", "energy_above_hull_meV_per_atom": 33, "magnetic_order": "none"}, "notes_on_the_results": {"notes": ["The remaining notes are on the crystal's structure and ground state.", "The crystal lies 33 meV per atom above another structure of this formula, a measured one (COD 1510294) in space group C2/m."]}, "run_times": {"this_property": ["Our DFT code, r²SCAN single point with Bader charges (4 atoms, 2,400 k-points): 13 s on 16 vCPUs (Intel Xeon)."]}}